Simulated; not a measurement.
{"subject": "Diffusion of one Pt adatom at a B step (with a triangular microfacet) of Ni(111)", "series": ["Adatoms at a B step (with a triangular microfacet) of Ni(111), in which the adatom changes", "Pt adatoms at a B step (with a triangular microfacet) of metals' close-packed faces, in which the substrate's metal changes"], "substrate": "The cell has Ni₉₆ and one adatom, in 10.05 × 11.79 Å at 90°, and is 24.6 Å high. It was cut from the fcc crystal (a = 3.554 Å in RPBE), with close-packed rows along x, and its lowest 48 atoms are held. The slab is the vicinal (3 3 2) face, whose straight steps have no kinks and lie only five or six rows apart. In RPBE the slab's moments of over 0.3 μB are all parallel. The clean slab was relaxed in each semilocal method, also from one random shake, which found nothing lower by over 0.02 eV. No other reconstruction was tried, whatever the real face does.", "method": {"RPBE": "Plane-wave PAW in the DFT code, with a cutoff of 420 eV (the middle of a smooth one), 3 × 3 k-points centred on Γ, Gaussian smearing of 0.15 eV extrapolated to zero, and a dipole correction. Spin is collinear, with a free moment. Each site and saddle is converged to 0.03 eV/Å on DFT's own forces, and each saddle's DFT curvature along its path is negative or nearly zero, unless a doubt says otherwise. Forces had an SCF tolerance of 1e-6 eV an atom, which is looser than the default. Each energy had the default, and the program's search for lower electronic states. In a magnetic slab that search keeps the order of the slab's moments.", "r²SCAN+rVV10": "Converged in the same way at its own lattice constant (-2.5%), with a cutoff of 570 eV. Its points began at RPBE's, and it had no search of its own for other sites or paths.", "search": "The learned potential PET-OMat-S v1.0.0, corrected to this case's 76 RPBE points, proposed the structures. From 17 unlike places it found 5 sites and traced 4 paths between sites, and 2 exchanges with one surface atom, of which DFT followed the lowest if it came within about 0.6 eV of the hops. Every energy here is DFT's, but which sites a saddle joins, and the stability of each point in other directions, rest on that corrected potential.", "left_out": "The energies have no zero-point or thermal part, and no spin–orbit coupling. The cell is neutral, and the surface has no defects but those named."}, "known_errors": ["Against 5 measured barriers along steps, r²SCAN+rVV10's median error is 35% (0.27 eV), and against 10 measured Ehrlich–Schwoebel barriers it is 0.15 eV (120% of their mean size), with 0.68 eV the worst. PBEsol's are 39% and 136%, and RPBE's 30% and 98%. Always guessing the median measured value would err by 18% and 0.05 eV (44%), so both miss our marks. It was noticed afterwards that one measured descent probably counts from a trap at the step's brink. Counted so, r²SCAN+rVV10's median error falls to 0.10 eV (85%), which still misses. Real steps have kinks, at which descent can be easier. On flat faces, mostly of metals, r²SCAN+rVV10's barriers have a median error of 26% against 87 measurements, which misses our mark of 20%.", "Against 26 measured adsorption energies of metal atoms, nearly all on metals, r²SCAN+rVV10's median error is 26% (0.53 eV; always guessing the measured median gives 15%), and it binds too strongly in 21. That misses our mark of 10%.", "A harder search from other starts, begun on another potential, was made for 7 random cases of this sort (1 slower one had not ended, and may do worse). It changed none of 27 barriers by over 0.03 eV, and 1 more had a value in only one of the searches. Rearranged structures are only met by chance, and it met one over 0.1 eV below the usual search's lowest in none of those cases.", "In 4 random cases at steps, one more layer with a finer k-mesh and more vacuum changed barriers by a mean of 0.02 eV (4% of their mean size) and at most 0.05 eV, and adsorption energies by a mean of 0.01 eV (1% or less of their mean size) and at most 0.01 eV. It changed one case's Ehrlich–Schwoebel barriers by more, from +0.09 to -0.06 eV by a hop, and from -0.07 to -0.16 by exchange. Wider terraces weren't tried. "], "meanings": "An adsorption energy is from the clean slab and the free atom, and is negative where the atom binds. The terrace's hop runs along the step, between the first and second rows behind the edge's own. A barrier for descending counts from the lowest site at the brink, or from the terrace's if the brink has none. An Ehrlich–Schwoebel barrier is the descent's saddle less that of the terrace's hop. In an exchange the adatom takes the place of an atom of the edge, and pushes it out to the step's foot. Exchange on the terrace and along the foot isn't covered, though on some (100) faces it is the terrace's easier move.", "doubts": ["Some of these results are doubtful; see the notes after them."], "energies_eV": {"barrier for hopping on the terrace": {"RPBE": 0.091, "r²SCAN+rVV10": 0.076}, "barrier for hopping along the step's foot": {"RPBE": 0.552, "r²SCAN+rVV10": 0.694}, "barrier for descending by a hop": {"RPBE": 0.713, "r²SCAN+rVV10": 0.928}, "Ehrlich–Schwoebel barrier, by a hop": {"RPBE": 0.499, "r²SCAN+rVV10": 0.638}, "barrier for descending by exchange": {"RPBE": 0.183, "r²SCAN+rVV10": 0.191}, "Ehrlich–Schwoebel barrier, by exchange": {"RPBE": -0.03, "r²SCAN+rVV10": -0.099}, "energy at the step's foot, from the terrace": {"RPBE": -0.854}, "adsorption energy at the step's foot": {"RPBE": -4.887, "r²SCAN+rVV10": -6.174}, "adsorption energy in the rearranged structure": {"RPBE": -5.023}}, "rates_per_second": {"about": "At 25, 100, 250 and 400 °C, for crossing one copy of that saddle from the site that its barrier counts from, by transition-state theory with no tunnelling or recrossing. Every method takes RPBE's prefactors, which treat the adatom alone, on a held slab, as a quantum harmonic oscillator. The prefactors haven't been checked against measurements, and an error of 0.1 eV in a barrier changes a rate 49-fold at 25 °C and 5.6-fold at 400 °C.", "hopping on the terrace": {"prefactor": "1.4e12, 1.4e12, 1.4e12, 1.4e12 (from vibrations of 1.8, 1.9 and 4.1 THz at the site, and 2.4 and 4.1 THz across the saddle)", "RPBE": "4.1e10, 8.4e10, 1.9e11, 3.0e11", "r²SCAN+rVV10": "7.4e10, 1.3e11, 2.6e11, 3.8e11"}, "hopping along the step's foot": {"prefactor": "1.5e12, 1.5e12, 1.5e12, 1.5e12 (from vibrations of 1.9, 2.8 and 3.5 THz at the site, and 3.4 and 3.6 THz across the saddle)", "RPBE": "7.0e2, 5.2e4, 7.2e6, 1.1e8", "r²SCAN+rVV10": "2.8e0, 6.3e2, 3.1e5, 9.5e6"}, "descending by a hop": {"prefactor": "1.5e12, 1.5e12, 1.5e12, 1.5e12 (from vibrations of 1.8, 2.0 and 4.2 THz at the site, and 2.5 and 4.1 THz across the saddle)", "RPBE": "1.4e0, 3.6e2, 2.1e5, 7.0e6", "r²SCAN+rVV10": "3.1e-4, 4.5e-1, 1.8e3, 1.7e5"}, "descending by exchange": {"prefactor": "1.4e12, 1.4e12, 1.4e12, 1.4e12 (assumed to be that for hopping on the terrace, so these rates may be tenfold off or more)", "RPBE": "1.1e9, 4.8e9, 2.5e10, 6.1e10", "r²SCAN+rVV10": "8.4e8, 3.7e9, 2.1e10, 5.3e10"}}, "sites_and_saddles_in_RPBE": {"terrace site": {"nearest_neighbours_A": "2 Ni at 2.43, 1 Ni at 2.45", "distance_beyond_the_edge's_row_A": -2.78, "height_over_the_edge's_row_A": 2.01, "most_displaced_atom_of_the_slab": "Ni, by 0.06 Å", "adatom's_Bader_charge_e": -0.4, "adatom's_Hirshfeld_moment_muB_along_the_top_layer's": 0.41, "change_in_the_work_function_eV": -0.09, "atoms_around_the_adatom_A": "Pt 0.00 0.00 0.00; Ni 1.31 1.01 -1.79; Ni -1.31 1.01 -1.79; Ni 0.00 -1.17 -2.15; Ni 0.00 3.07 -1.47; Ni 2.52 -1.14 -2.16; Ni -2.52 -1.14 -2.16"}, "saddle on the terrace": {"energy_over_the_terrace_site_eV": 0.091, "nearest_neighbours_A": "2 Ni at 2.39, 1 Ni at 2.71, 1 Ni at 2.81", "distance_beyond_the_edge's_row_A": -3.21, "height_over_the_edge's_row_A": 1.98, "most_displaced_atom_of_the_slab": "Ni, by 0.15 Å", "adatom's_Bader_charge_e": -0.41, "adatom's_Hirshfeld_moment_muB_along_the_top_layer's": 0.41, "change_in_the_work_function_eV": -0.09, "adatom's_rough_share_of_the_motion_along_the_path": 0.96, "atoms_around_the_adatom_A": "Pt 0.00 0.00 0.00; Ni -0.74 -0.79 -2.13; Ni 0.64 1.52 -1.73; Ni 1.77 -0.69 -1.94; Ni -1.87 1.36 -1.60; Ni 0.57 -2.87 -2.44; Ni 3.12 1.43 -1.69; Ni -0.68 3.55 -1.39; Ni -3.23 -0.72 -2.07; Ni 0.57 0.36 -3.95"}, "site at the brink": {"energy_over_the_terrace_site_eV": -0.123, "nearest_neighbours_A": "3 Ni at 2.43", "distance_beyond_the_edge's_row_A": -0.67, "height_over_the_edge's_row_A": 1.98, "most_displaced_atom_of_the_slab": "Ni, by 0.06 Å", "adatom's_Bader_charge_e": -0.44, "adatom's_Hirshfeld_moment_muB_along_the_top_layer's": 0.42, "change_in_the_work_function_eV": -0.01, "atoms_around_the_adatom_A": "Pt 0.00 0.00 0.00; Ni 0.00 -1.14 -2.14; Ni -1.28 1.04 -1.79; Ni 1.29 1.04 -1.79; Ni -2.51 -1.10 -2.12; Ni 2.52 -1.10 -2.12"}, "saddle of the descent by a hop": {"energy_over_the_terrace_site_eV": 0.59, "nearest_neighbours_A": "2 Ni at 2.35", "distance_beyond_the_edge's_row_A": 1.14, "height_over_the_edge's_row_A": 1.63, "most_displaced_atom_of_the_slab": "Ni, by 0.11 Å", "adatom's_Bader_charge_e": -0.4, "adatom's_Hirshfeld_moment_muB_along_the_top_layer's": 0.61, "change_in_the_work_function_eV": 0.11, "adatom's_rough_share_of_the_motion_along_the_path": 0.98, "atoms_around_the_adatom_A": "Pt 0.00 0.00 0.00; Ni 1.34 -0.81 -1.75; Ni -1.34 -0.81 -1.75; Ni 0.00 0.34 -3.54; Ni 0.00 -2.91 -2.11; Ni 1.26 2.47 -3.21; Ni -1.26 2.47 -3.21; Ni 3.79 -0.84 -1.81; Ni -3.79 -0.84 -1.81"}, "saddle of the descent by exchange": {"energy_over_the_terrace_site_eV": 0.06, "nearest_neighbours_A": "1 Ni at 2.38, 1 Ni at 2.42, 1 Ni at 2.55, 1 Ni at 2.74", "distance_beyond_the_edge's_row_A": -0.78, "height_over_the_edge's_row_A": 1.72, "most_displaced_atom_of_the_slab": "Ni, by 0.70 Å", "adatom's_Bader_charge_e": -0.47, "adatom's_Hirshfeld_moment_muB_along_the_top_layer's": 0.46, "change_in_the_work_function_eV": -0.02, "adatom's_rough_share_of_the_motion_along_the_path": 0.28, "atoms_around_the_adatom_A": "Pt 0.00 0.00 0.00; Ni 0.38 1.77 -1.54; Ni -1.00 -1.13 -1.89; Ni 1.53 -1.01 -1.78; Ni -2.05 1.03 -1.49; Ni 2.80 1.11 -1.55; Ni 0.31 0.13 -3.66; Ni 0.30 -3.18 -2.24; Ni -3.48 -1.04 -1.86; Ni -0.98 2.27 -3.39"}, "site at the step's foot": {"energy_over_the_terrace_site_eV": -0.854, "nearest_neighbours_A": "1 Ni at 2.51, 2 Ni at 2.53, 2 Ni at 2.54", "distance_beyond_the_edge's_row_A": 2.23, "height_over_the_edge's_row_A": 0.09, "most_displaced_atom_of_the_slab": "Ni, by 0.07 Å", "adatom's_Bader_charge_e": -0.47, "adatom's_Hirshfeld_moment_muB_along_the_top_layer's": 0.38, "change_in_the_work_function_eV": 0.03, "atoms_around_the_adatom_A": "Pt 0.00 0.00 0.00; Ni 0.01 -1.02 -2.29; Ni -1.27 1.14 -1.87; Ni -1.26 -2.15 -0.43; Ni 1.29 1.14 -1.86; Ni 1.27 -2.15 -0.43; Ni -2.52 -0.99 -2.23; Ni 2.54 -0.99 -2.23; Ni 0.01 3.27 -1.50"}, "saddle along the step's foot": {"energy_over_the_terrace_site_eV": -0.302, "nearest_neighbours_A": "2 Ni at 2.38, 2 Ni at 2.66", "distance_beyond_the_edge's_row_A": 2.17, "height_over_the_edge's_row_A": 0.08, "most_displaced_atom_of_the_slab": "Ni, by 0.23 Å", "adatom's_Bader_charge_e": -0.43, "adatom's_Hirshfeld_moment_muB_along_the_top_layer's": 0.37, "change_in_the_work_function_eV": 0.02, "adatom's_rough_share_of_the_motion_along_the_path": 0.93, "atoms_around_the_adatom_A": "Pt 0.00 0.00 0.00; Ni 0.00 -2.34 -0.40; Ni 0.00 1.29 -2.00; Ni -1.24 -0.94 -2.16; Ni 1.24 -0.94 -2.16; Ni -2.49 -2.12 -0.41; Ni 2.49 -2.12 -0.41; Ni 2.50 1.18 -1.83; Ni -2.50 1.18 -1.83; Ni -1.27 3.33 -1.51; Ni 1.27 3.33 -1.51; Ni 0.00 -3.15 -2.65; Ni 0.00 0.08 -4.16"}, "rearranged structure": {"energy_over_the_terrace_site_eV": -0.989, "nearest_neighbours_A": "1 Ni at 2.54, 1 Ni at 2.55, 1 Ni at 2.56, 2 Ni at 2.57, 1 Ni at 2.58, 2 Ni at 2.59", "distance_beyond_the_edge's_row_A": 0.11, "height_over_the_edge's_row_A": 0.15, "most_displaced_atom_of_the_slab": "Ni, by 2.61 Å, with its neighbours 1 Ni at 2.38, 1 Ni at 2.39, 1 Ni at 2.47, 1 Ni at 2.49, 1 Pt at 2.54 Å", "adatom's_Bader_charge_e": -0.59, "adatom's_Hirshfeld_moment_muB_along_the_top_layer's": 0.29, "change_in_the_work_function_eV": 0.01, "atoms_around_the_adatom_A": "Pt 0.00 0.00 0.00; Ni -1.39 2.12 0.19; Ni 2.54 -0.09 -0.14; Ni 1.27 1.12 -1.92; Ni -2.57 -0.05 -0.12; Ni -1.28 -2.19 -0.45; Ni 1.26 -2.20 -0.46; Ni -0.01 -1.09 -2.35; Ni -1.29 1.10 -1.96; Ni -0.01 3.23 -1.54; Ni 2.51 -1.07 -2.33; Ni -2.54 -1.08 -2.34"}}, "clean_surface": {"work_function_eV": {"RPBE": 4.65, "r²SCAN+rVV10": 4.72}, "largest_Hirshfeld_moment_of_an_atom_muB": {"RPBE": 0.78, "r²SCAN+rVV10": 0.9}}, "free_atom": {"moment_muB": {"RPBE": 2.0, "r²SCAN+rVV10": 2.0}}, "notes_on_the_results": {"doubts": ["The search met a structure in which the atom has gone beneath the surface, or displaced or reacted with its atoms, and which is 0.14 eV lower in RPBE. So any barriers are those of a metastable adatom. In RPBE that structure is the exchange's end."]}, "run_times": ["r²SCAN+rVV10 relaxation of a bulk metal in the DFT code (1 atoms): 9 s on 8 vCPUs (AMD EPYC).", "r²SCAN+rVV10 relaxation of a clean slab (96 atoms): 1,199 s on 16 vCPUs (AMD EPYC).", "RPBE relaxation of a bulk metal in the DFT code (1 atoms): 8 s on 8 vCPUs (AMD EPYC).", "RPBE relaxation of a clean slab, 2 runs (96 atoms): 97 to 498 s each on 16 vCPUs (AMD EPYC).", "search for sites and paths on the learned potential PET-OMat-S v1.0.0 (97 atoms): 278 s on 8 vCPUs (AMD EPYC).", "RPBE single points that steer the search in the DFT code, 8 runs (97 atoms): 12 to 33 s each on one H100.", "search for sites and paths on the learned potential PET-OMat-S v1.0.0, corrected to the DFT points so far, 5 runs (97 atoms): 132 to 477 s each on 8 vCPUs (AMD EPYC, Intel Xeon).", "RPBE points that settle a minimum, and its search for lower states, in the DFT code, 5 runs (97 atoms): 39 to 104 s each on one H100.", "RPBE points that settle a saddle, and its search for lower states, in the DFT code, 5 runs (97 atoms): 41 to 161 s each on one H100.", "RPBE single point of a clean slab, with the search for lower states, in the DFT code (96 atoms): 333 s on 16 vCPUs (AMD EPYC).", "RPBE states of a free atom in the DFT code (1 atoms): 24 s on 8 vCPUs (AMD EPYC).", "RPBE single points for the adatom's vibrations in the DFT code, 6 runs (97 atoms): 34 to 53 s each on one H100.", "r²SCAN+rVV10 single point of a clean slab, with the search for lower states, in the DFT code (96 atoms): 43 s on one H100.", "r²SCAN+rVV10 states of a free atom in the DFT code (1 atoms): 323 s on 8 vCPUs (AMD EPYC).", "r²SCAN+rVV10 points that settle a minimum, and its search for lower states, in the DFT code, 3 runs (97 atoms): 112 to 169 s each on one H100.", "r²SCAN+rVV10 points that settle a saddle, and its search for lower states, in the DFT code, 4 runs (97 atoms): 82 to 322 s each on one H100."]}